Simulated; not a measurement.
{"formula": "BaCo(AsO4)2", "space_group": "R-3", "property": "Bader charges", "method": {"name": "r²SCAN+U (U = 2.3 eV on Co), with Bader's analysis of the density", "program": "our DFT code", "known_error": "In our tests on over 100 crystals, our DFT code's and VASP's mean charges of an element differed by 0.01 e in the median, and by about 0.3 e at most, in perchlorates, where our DFT code's match a calculation with all the electrons."}, "notes": ["Sites are numbered by element in the order of the structure's list, and are given only where an element's atoms differ by 0.05 e or more.", "A Bader charge is not an oxidation state: in a salt it's usually smaller, and in an alloy it also counts how the atoms share the space.", "Our own script averages the atoms' charges, and gives any maximum of the density on a bond between two like atoms of a non-metal or metalloid to those atoms.", "The remaining notes are on the crystal's structure and ground state.", "In our tests on oxides, the gap in r²SCAN with a U missed measured ones by 0.5 eV on average, and was about as often too wide as too narrow.", "r²SCAN+U can choose the wrong magnetic order, or give one to a crystal that really has none."], "structure": {"cell": {"a": 4.839, "c": 23.159}, "sites": [["Ba", "3a", 0, 0, 0], ["Co", "3b", 0, 0, 0.5], ["As", "6c", 0, 0, 0.2324], ["O", "6c", 0, 0, 0.3046], ["O", "18f", 0.0044, 0.3143, 0.4529]], "relaxed_in": "r²SCAN+U (U = 2.3 eV on Co)", "starting_structure": "a calculated one from the Alexandria database"}, "values": {"mean_charges_e": {"Ba": 1.71, "Co": 1.78, "As": 2.79, "O": -1.13}, "charges_of_unlike_sites_e": {"O1": -1.26, "O2": -1.09}, "mean_basin_volumes_Å3": {"Ba": 25.0, "Co": 6.5, "As": 7.6, "O": 13.7}}, "ground_state": {"method": "r²SCAN+U", "program": "our DFT code", "energy_above_hull_meV_per_atom": 89, "magnetic_order": "antiferromagnetic"}, "run_times": {"this_property": ["Our DFT code, r²SCAN+U single point with Bader charges (24 atoms, 128 k-points, spin-polarised): 64 s on 16 vCPUs (AMD EPYC)."]}}